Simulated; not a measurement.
{"formula": "La4Mn5Si4O22", "space_group": "C2/m", "property": "band gap and magnetic moments under pressure", "method": {"name": "r²SCAN+U (U = 1.7 eV on Mn), from cells of slightly less and more volume with the shape and atoms relaxed, at 0 K", "program": "dft", "known_error": "In our tests of r²SCAN on nine mostly stiff crystals without moments, the gap's dE/d ln V was on average 1.0 eV from the measured one and its dE/dP 7 meV per GPa, though a soft crystal's error per GPa can be many times that, and those tests say nothing of a magnet's slopes."}, "notes": ["The remaining notes are on the crystal's structure and ground state.", "In our tests on oxides of divalent Mn or Ni, the gap in r²SCAN with a U was mostly too narrow, by up to 1.8 eV.", "r²SCAN+U can choose the wrong magnetic order, or give one to a crystal that really has none."], "caution": "Some of these results are doubtful; see the notes after them.", "values": {"gap_slope_with_pressure_meV_per_GPa": null, "gap_slope_with_log_volume_eV": null, "least_direct_gap_slope_with_log_volume_eV": null, "log_moment_slope_with_log_volume": 0.21, "hydrostatic_bulk_modulus_GPa": 140}, "structure": {"cell": {"a": 14.077, "b": 5.585, "c": 11.708, "beta": 114.3}, "sites": [["La", "4i", 0.2621, 0, 0.2392], ["La", "4i", 0.448, 0, 0.7521], ["Mn", "2a", 0, 0, 0], ["Mn", "4h", 0, 0.2478, 0.5], ["Mn", "4i", 0.2314, 0, 0.499], ["Si", "4i", 0.087, 0, 0.7626], ["Si", "4i", 0.3344, 0, 0.9502], ["O", "4i", 0.0027, 0, 0.82], ["O", "4i", 0.0824, 0, 0.4858], ["O", "4i", 0.2076, 0, 0.8651], ["O", "4i", 0.3637, 0, 0.0973], ["O", "4i", 0.4139, 0, 0.5121], ["O", "8j", 0.074, 0.2453, 0.6795], ["O", "8j", 0.1219, 0.2692, 0.0984], ["O", "8j", 0.2104, 0.2521, 0.3768]], "relaxed_in": "r²SCAN+U (U = 1.7 eV on Mn)", "starting_structure": "a calculated one from the Materials Project"}, "ground_state": {"method": "r²SCAN+U", "program": "dft", "energy_above_hull_meV_per_atom": 0, "band_gap_eV": 1.24, "magnetic_order": "antiferromagnetic"}, "notes_on_the_results": {"notes": ["With 2% less and more volume (steps of 0.02 in ln V), and the shape and atoms relaxed, in the same magnetic order, the pressure changes by +2.93 and −2.68 GPa, which is a bulk modulus of 140 GPa. Each 1% of volume changes a by 0.50%, b by 0.25% and c by 0.33%, and the angles too.", "The r²SCAN+U gap changes by −2 meV when squeezed and by +14 meV when stretched. Those make no single slope. The squeezed side alone gives a dE/d ln V of 0.10 eV and the stretched side 0.70, and neither counts as a result.", "The least direct gap changes by −6 meV when squeezed and by +18 meV when stretched. Those make no single slope. The squeezed side alone gives a dE/d ln V of 0.32 eV and the stretched side 0.90, and neither counts as a result.", "The integral of the spin density's size, which is 0.56 μB per atom, changes by −0.43% when squeezed and by +0.43% when stretched, so d ln m/d ln V is 0.21."]}, "run_times": {"this_property": ["r²SCAN+U relaxation in a fixed cell, 7 runs (70 atoms, 48 k-points, spin-polarised): from 3.0 min (4 steps) to 6.7 min (7 steps) on 16 vCPUs (AMD EPYC), summing to 36 min.", "r²SCAN+U single point with band energies, 3 runs (70 atoms, 48 k-points, spin-polarised): from 76 s (bands at 19 k-points) to 2.4 min (bands at 49 k-points) on 16 vCPUs (AMD EPYC), summing to 6.0 min.", "Together these used 11 vCPU-hours."]}}